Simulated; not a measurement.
{"formula": "BaCuSF", "space_group": "P4/nmm", "property": "self-trapping of a carrier as a small polaron", "of": {"carrier": "electron"}, "method": {"name": "r²SCAN supercell at one k-point, searched from several distortions in PBEsol, with the carrier's self-interaction avoided by taking its energy from an orbital of the distorted, neutral cell and its forces from a run with a twentieth of it", "program": "VASP 6.6.1, with our DFT code for the permittivities", "known_error": "In 34 cases in oxides and halides, of which only three were free holes, it agreed with measurement on whether a carrier traps itself."}, "notes": ["A starting distortion around a single atom was calculated for Ba and Cu, and for no other element.", "The remaining notes are on the crystal's structure and ground state.", "r²SCAN puts Cu's and Ag's filled d levels too high, so such a compound's gap is typically 0.6 to 1.1 eV too narrow, and can close."], "values": {"trapping_energy_eV": 0.0}, "structure": {"origin_choice": 2, "cell": {"a": 4.092, "c": 9.071}, "sites": [["Ba", "2c", 0.25, 0.25, 0.3209], ["Cu", "2a", 0.75, 0.25, 0], ["S", "2c", 0.25, 0.25, 0.8568], ["F", "2b", 0.75, 0.25, 0.5]], "relaxed_in": "r²SCAN", "starting_structure": "a calculated one from the Materials Project"}, "ground_state": {"method": "r²SCAN", "program": "our DFT code", "energy_above_hull_meV_per_atom": 0, "magnetic_order": "none"}, "notes_on_the_results": {"notes": ["The supercell has 64 atoms, and its images lie 11.6 Å apart. In that cell, at one mean-value k-point, away from Γ, VASP relaxed three starting distortions with PBEsol, in which none bound the electron, and then the likeliest of them with r²SCAN. In r²SCAN, at that k-point, the undistorted cell's lowest empty orbital is 48% on Ba and 45% on Cu, counting only what lies within spheres about the atoms, which would miss much of it if it is s-like.", "No self-trapped electron was found. From the likeliest starting structure it spread too far to count as localised in both functionals, even when the forces that it exerts on the atoms were artificially increased. So the trapping energy is given as 0. A large polaron, wider than the cell, isn't ruled out."]}, "run_times": {"this_property": ["Our DFT code, r²SCAN single point (8 atoms, 64 k-points): 16 s on 4 vCPUs (AMD EPYC 7R43).", "Our DFT code, r²SCAN DFPT Γ-point phonons, permittivity and Born charges with their ground state (8 atoms, 100 k-points, further k-points of its own for the field's response): 63 s on 4 vCPUs (Intel Xeon 6975P-C)."]}}